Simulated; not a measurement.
{"guest": "Hf", "face": "Ta(110)", "about": "Hf in place of Ta, from the face inwards. That bears on whether it gathers at the face of a growing film of Ta, or is buried in it.", "method": "Plane-wave PAW DFT in VASP 6.6.1, with its usual datasets at 450 eV. rev-vdW-DF2 made the structures, from the proposals of the learned potential PET-MAD. RPBE, BEEF-vdW and r²SCAN+rVV10 are single points on those, with all lengths scaled to each one's own lattice. The face is an ideal one, in a small cell with no other defect, and energies are electronic unless they say otherwise. The slab is Ta48, 11.6 Å thick with its lowest 16 atoms held, in a cell of 0.62 nm² by 25.2 Å. Its k-mesh is 3×3 for structures and 4×4 shifted for energies, which are extrapolated from a Gaussian smearing of 0.2 eV, and have a dipole correction. The slab's runs have no spin, and each state was tested for a magnet from one start in rev-vdW-DF2. Against rev-vdW-DF2's, lengths are +1.2% in RPBE, +0.7% in BEEF-vdW, +0.1% in r²SCAN+rVV10. The guest is counted from solid Hf, and the atom that it replaces from solid Ta.", "search": "One Ta atom was replaced in each of 3 of its planes. At each site, PET-MAD relaxed 32 starts up to 1.5 Å off the site, and DFT the lowest one or two that stayed within 2.4 Å of it and left the other atoms on theirs. Any structure in which whole planes of the film had slid was set aside, even if lower, since these values are for the unfaulted film. The guest may be lower between the atoms, on top of the face, or where a neighbour has filled the site, none of which is sought here, and nor is any barrier.", "known_errors": ["Our check against measurements, mostly quoted ones, had only lone atoms in pure metals, with no halogen and only two on a lattice site. It added the interstitials' zero-point energies. For the deepest H's energy against the enthalpy of solution in the bulk, in 14 cases (H), rev-vdW-DF2 was off by a mean 0.11 eV (24% of their mean size), and by 21% in the changes between them, which met our mark. The first figure is 42% in RPBE, 52% in BEEF-vdW and 23% in r²SCAN+rVV10. For the face's state against the deepest, beside the enthalpy of segregation, in 15 cases (C, S, Si and H), rev-vdW-DF2 was off by a mean 0.29 eV (23% of their mean size), and by 56% in the changes between them, which missed our mark. The first figure is 25% in RPBE, 25% in BEEF-vdW and 30% in r²SCAN+rVV10. Those on a lattice site were off by 0.70 eV (50%) and 0.75 eV (79%), against measurements that we had marked beforehand as weak.", "In random samples, the differences between a case's states and tops moved by a mean 0.01 eV (1% of their mean size) and at most 0.10 eV, in 174 cases, with two more k-points each way in rev-vdW-DF2. Lone atoms' formation energies then moved by a mean 0.01 eV (1% of their mean size) and at most 0.14 eV, in 171 cases. The Bader charges' grid wasn't tested.", "Our DFT code, a second code with its own datasets, differed on the energies between states and tops by a mean 0.02 eV (1% of their mean size) and at most 0.14 eV, in 122 cases, and in r²SCAN+rVV10 by a mean 0.02 eV (1% of their mean size) and at most 0.15 eV, in 122 cases. It didn't repeat the formation energies.", "On lattice sites, a larger slab moved those differences in rev-vdW-DF2 by a mean 0.11 eV (13% of their mean size) and at most 0.53 eV, in 18 cases, and the formation energies by a mean 0.09 eV (5% of their mean size) and at most 0.59 eV, in 20 cases.", "Between the atoms, a larger slab moved those differences in rev-vdW-DF2 by a mean 0.08 eV (4% of their mean size) and at most 0.37 eV, in 9 cases, and the formation energies by a mean 0.05 eV (4% of their mean size) and at most 0.20 eV, in 9 cases.", "With three times the starts, on the same potential, 1 of 119 states and 1 of 15 tops were new or over 0.05 eV lower."], "sites": [{"site_under_the_outermost_atoms_Å": 0.0, "the_guest_lies": "in the site", "formation_energy_eV": {"rev-vdW-DF2": -0.26, "RPBE": -0.22, "BEEF-vdW": -0.23, "r²SCAN+rVV10": -0.24, "range": "0.04 eV, 17% of their mean size", "signs": "agree"}, "energy_over_that_at_4.6_Å_eV": {"rev-vdW-DF2": -0.64, "RPBE": -0.62, "BEEF-vdW": -0.63, "r²SCAN+rVV10": -0.65, "range": "0.03 eV, 5% of their mean size", "signs": "agree"}, "in_rev-vdW-DF2": {"move_off_the_site_Å": 0.17, "height_over_the_clean_face's_outermost_atoms_Å": 0.17, "nearest_neighbours_Å": {"Ta": [2.92, 2.92, 2.94, 2.94, 2.94, 2.94, 3.27, 3.27, 3.33, 3.33]}, "bader_charge_e": 0.59, "largest_move_of_a_film_atom_Å": 0.08, "it_and_its_neighbours_Å": "Hf 0.00 0.00 0.17; Ta -1.35 0.95 -2.24; Ta 1.35 -0.95 -2.24; Ta 2.77 0.97 -0.01; Ta 0.00 2.93 -0.01; Ta -2.77 -0.97 -0.01; Ta 0.00 -2.93 -0.01; Ta 2.67 -1.89 0.00; Ta -2.67 1.89 0.00; Ta 1.34 1.90 -2.22; Ta -1.34 -1.90 -2.22"}}, {"site_under_the_outermost_atoms_Å": 2.2, "the_guest_lies": "in the site", "formation_energy_eV": {"rev-vdW-DF2": 0.36, "RPBE": 0.41, "BEEF-vdW": 0.39, "r²SCAN+rVV10": 0.4, "range": "0.05 eV, 13% of their mean size", "signs": "agree"}, "energy_over_that_at_4.6_Å_eV": {"rev-vdW-DF2": -0.01, "RPBE": 0.0, "BEEF-vdW": -0.01, "r²SCAN+rVV10": 0.0, "range": "0.01 eV, of values near zero", "signs": "too near zero to tell"}, "in_rev-vdW-DF2": {"move_off_the_site_Å": 0.03, "height_over_the_clean_face's_outermost_atoms_Å": -2.22, "nearest_neighbours_Å": {"Ta": [2.86, 2.86, 2.89, 2.89, 2.89, 2.89, 2.92, 2.92, 3.2, 3.2, 3.29, 3.29, 3.3, 3.3]}, "bader_charge_e": 0.84, "largest_move_of_a_film_atom_Å": 0.1, "it_and_its_neighbours_Å": "Hf 0.00 0.00 -2.22; Ta 1.40 -0.99 0.06; Ta -1.40 0.99 0.06; Ta -2.72 -0.96 -2.23; Ta 0.00 2.89 -2.23; Ta 2.73 0.96 -2.23; Ta 0.00 -2.89 -2.23; Ta -1.37 0.97 -4.61; Ta 1.37 -0.97 -4.61; Ta 1.33 1.88 0.01; Ta -1.33 -1.88 0.01; Ta 2.68 -1.90 -2.23; Ta -2.68 1.90 -2.23; Ta 1.34 1.89 -4.56; Ta -1.34 -1.89 -4.56"}}, {"site_under_the_outermost_atoms_Å": 4.6, "the_guest_lies": "in the site", "formation_energy_eV": {"rev-vdW-DF2": 0.38, "RPBE": 0.41, "BEEF-vdW": 0.4, "r²SCAN+rVV10": 0.4, "range": "0.03 eV, 8% of their mean size", "signs": "agree"}, "in_rev-vdW-DF2": {"move_off_the_site_Å": 0.01, "height_over_the_clean_face's_outermost_atoms_Å": -4.56, "nearest_neighbours_Å": {"Ta": [2.91, 2.91, 2.91, 2.91, 2.91, 2.91, 2.92, 2.92, 3.27, 3.27, 3.3, 3.3, 3.31, 3.31]}, "bader_charge_e": 0.78, "largest_move_of_a_film_atom_Å": 0.07, "it_and_its_neighbours_Å": "Hf 0.00 0.00 -4.56; Ta 0.01 2.91 -4.56; Ta 2.74 0.98 -4.56; Ta -2.74 -0.98 -4.56; Ta -0.01 -2.91 -4.56; Ta -1.36 0.96 -2.17; Ta 1.36 -0.96 -2.17; Ta -1.37 0.97 -6.96; Ta 1.37 -0.97 -6.96; Ta -2.67 1.89 -4.56; Ta 2.67 -1.89 -4.56; Ta 1.34 1.90 -2.22; Ta -1.35 -1.90 -2.22; Ta -1.34 -1.90 -6.91; Ta 1.35 1.90 -6.91"}}], "run_times": ["rev-vdW-DF2 single points on a crystal at several volumes in VASP, 2 runs (1 to 2 atoms): 280 to 398 s each on 16 vCPUs (AMD EPYC, Intel Xeon).", "RPBE single points on a crystal at several volumes in VASP, 2 runs (1 to 2 atoms): 25 to 37 s each on 16 vCPUs (AMD EPYC).", "BEEF-vdW single points on a crystal at several volumes in VASP, 2 runs (1 to 2 atoms): 386 to 448 s each on 16 vCPUs (AMD EPYC).", "r²SCAN+rVV10 single points on a crystal at several volumes in VASP, 2 runs (1 to 2 atoms): 97 to 334 s each on 16 vCPUs (AMD EPYC, Intel Xeon).", "a search with the learned potential PET-MAD, 4 runs (48 atoms): 21 to 40 s each on 16 vCPUs (AMD EPYC, Intel Xeon).", "rev-vdW-DF2 relaxation of a slab in VASP, with the learned potential PET-MAD choosing the steps, 5 runs (48 atoms): 649 to 1,034 s each on 16 vCPUs (AMD EPYC, Intel Xeon).", "rev-vdW-DF2 single point on a slab in VASP, with Bader's charges by critic2, 4 runs (48 atoms): 416 to 695 s each on 16 vCPUs (AMD EPYC, Intel Xeon).", "RPBE, BEEF-vdW and r²SCAN+rVV10 single points on a slab in VASP, 4 runs (48 atoms): 1,826 to 2,421 s each on 16 vCPUs (AMD EPYC, Intel Xeon).", "rev-vdW-DF2 test for spin in VASP, 4 runs (48 atoms): 1,242 to 1,402 s each on 16 vCPUs (AMD EPYC, Intel Xeon)."]}